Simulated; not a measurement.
{"formula": "CsMnScS3", "space_group": "Cmcm", "property": "band gap", "method": {"name": "HSE06, without phonons or spin–orbit coupling", "program": "dft", "known_error": "In our tests on 44 magnetic insulators of 3d metals, HSE06 missed the measured gap, mostly an edge of absorption, by 0.7 eV on average, and was usually too wide."}, "notes": ["Whether the gap is direct is judged in the zone of the magnetic cell, which is twice as large as the crystal's primitive cell and folds its bands.", "Excitations within a partly filled d shell can absorb light far below this gap.", "The remaining notes are on the crystal's structure and ground state.", "r²SCAN+rVV10 can choose the wrong magnetic order, or give one to a crystal that really has none."], "structure": {"cell": {"a": 3.849, "b": 15.323, "c": 10.172}, "sites": [["Cs", "4c", 0, 0.2614, 0.25], ["Mn", "4c", 0, 0.5403, 0.25], ["Sc", "4a", 0, 0, 0], ["S", "4c", 0, 0.9504, 0.25], ["S", "8f", 0, 0.3885, 0.548]], "relaxed_in": "r²SCAN+rVV10", "starting_structure": "a calculated one from the Alexandria database"}, "values": {"band_gap_eV": 2.78, "gap_type": "indirect, but nearly direct", "least_direct_gap_eV": 2.79}, "ground_state": {"method": "r²SCAN+rVV10", "program": "dft", "energy_above_hull_meV_per_atom": 15, "band_gap_eV": 1.69, "magnetic_order": "antiferromagnetic"}, "run_times": {"this_property": ["HSE06 single point with band energies (24 atoms, 12 k-points, bands at 8 k-points, spin-polarised): 87 s on 32 vCPUs (Intel Xeon)."]}}